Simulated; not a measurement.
{"formula": "Pt3Cd", "space_group": "Pm-3m", "property": "Bader charges", "method": {"name": "r²SCAN, with Bader's analysis of the density", "program": "our DFT code", "known_error": "In our tests on over 100 crystals, our DFT code's and VASP's mean charges of an element differed by 0.01 e in the median, and by about 0.3 e at most, in perchlorates, where our DFT code's match a calculation with all the electrons."}, "notes": ["A Bader charge is not an oxidation state: in a salt it's usually smaller, and in an alloy it also counts how the atoms share the space.", "Our own script averages the atoms' charges, and gives any maximum of the density on a bond between two like atoms of a non-metal or metalloid to those atoms.", "Electrons between the atoms, as in an electride, count as an atom's unless the density has a maximum there.", "The values leave out spin–orbit coupling."], "structure": {"cell": {"a": 4.004}, "sites": [["Pt", "3c", 0, 0.5, 0.5], ["Cd", "1a", 0, 0, 0]], "relaxed_in": "r²SCAN", "starting_structure": "a calculated one from the Materials Cloud three-dimensional crystals database, as copied in the data set Massive Atomic Diversity"}, "values": {"mean_charges_e": {"Pt": -0.26, "Cd": 0.78}, "mean_basin_volumes_Å3": {"Pt": 17.1, "Cd": 12.9}}, "ground_state": {"method": "r²SCAN", "program": "our DFT code", "energy_above_hull_meV_per_atom": 0, "magnetic_order": "none"}, "run_times": {"this_property": ["Our DFT code, r²SCAN single point with Bader charges (4 atoms, 3,456 k-points): 10 s on 4 vCPUs (AMD EPYC)."]}}